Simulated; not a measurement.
{"property": "how strain changes a hop's barrier", "host": "bixbyite Y2O3", "formula": "Y2O3", "defect": "an interstitial Be", "symbol": "Be_i", "method": "Plane-wave PAW DFT, in a supercell of 160 sites with one k-point away from Γ, Gaussian smearing of 0.01 eV and no symmetry, at 0 K and without vibrations, dispersion or spin–orbit coupling. The starts are the lowest form and the highest saddle of the lowest path for long-range travel that a search with elastic bands had found in r²SCAN, without strain and with an older build. r²SCAN relaxed the atoms to 0.005 eV/Å without strain, and to 0.01 at each strain of the series. The saddle, to twice those forces, came from a minimum-mode search that tested its curvature and order once but not its ends, and was mostly followed by relaxations across that mode and our own Newton steps along it. HSE06 and PBEsol each moved the atoms again, without strain. Each method has its own lattice and elastic constants, and its cutoff's middle is 570 eV in r²SCAN, 510 eV in HSE06 and 510 eV in PBEsol. Each relaxed cell was searched for lower electronic states. A strained one starts from the unstrained structure and magnetic order, so another form may come lower under strain. Dipoles come from the stress less the perfect supercell's, averaged over the defect's own symmetry. Charged formation energies have Kumagai and Oba's correction, with r²SCAN's static permittivity and its slope in the strain. Their dipoles take the band edge's own slope, in place of the program's estimated offset. A barrier is a plain difference of energies.", "known_error": "This kind missed its check against measurements. The main methods missed five measured migration volumes, all small, by 93% of their mean size on average. Only one was in a host with a gap, germanium, where r²SCAN has the right sign but over twice the size. No saddle's anisotropy was checked. A migration volume can depend on the supercell's size, mostly in oxides and Ge. In r²SCAN a larger supercell changed 13 of 77 migration volumes by over 10% and 0.5 Å³, with a median of 19% among those. Ten of them were among the 32 in oxides, and two among the five in Ge.", "definitions": "Strain and stress are positive in tension. The conventional cell's a lies along x and its b in the plane of x and y, and tensors are listed as xx, yy, zz, yz, xz and xy. The elastic dipole is minus the formation energy's slope in the strain, with the atoms' chemical potentials fixed. The relaxation volume is that energy's slope in the pressure, where 1 Å³ is 6.24 meV/GPa. It's the crystal's change of volume at a fixed number of sites. An atom's listed neighbours are only its nearest, and may leave out bonds that are over about a tenth longer. A charged defect's values depend on where its electrons go, and have the Fermi level tied to the valence band's top unless they name the conduction band. Where a strain splits either edge, dipoles and slopes take its mean. The barrier is the saddle's energy over the lowest form's, which needn't lie beside it, and leaves out the defect's formation. The migration dipole is the saddle's less the mean over the lowest form's orientations, and a positive migration volume means that pressure raises the barrier. Under biaxial strain the crystal is a film on the named plane with a free face, and under uniaxial stress a bar along the named direction with free sides, both by linear elasticity. Slopes are for the printed orientation under each equivalent plane or direction. The series takes at each sign the one that lowers the energy most, as if the defect could turn, and does so for the form and the saddle separately, so it gives the easiest copy of this hop, which needn't be enough for long-range travel. The barrier's slopes hold only while a strain splits the lowest form's orientations by less than kT.", "notes": ["Another form lay within 0.15 eV of the lowest, and could fall below it under strain.", "This charge needn't be the stable one at a given Fermi level."], "host_crystal": {"space_group": "Ia-3", "a_b_c_Å": {"r²SCAN": [10.609, 10.609, 10.609], "HSE06": [10.587, 10.587, 10.587], "PBEsol": [10.544, 10.544, 10.544]}, "volume_per_atom_Å3": {"r²SCAN": 14.93, "HSE06": 14.83, "PBEsol": 14.65}, "bulk_modulus_GPa": {"r²SCAN": 149, "HSE06": 149, "PBEsol": 149}, "elastic_constants_in_r²SCAN_GPa": {"C11": 223, "C12": 112, "C44": 75}, "band_gap_eV": {"r²SCAN": 4.67, "HSE06": 5.69, "PBEsol": 4.12}, "gap_under_pressure_meV_per_GPa": {"r²SCAN": 27.2, "HSE06": 28.9, "PBEsol": 25.6}}, "lowest_form": {"charge": 2, "net_spin_μB": 0, "structure_in_r²SCAN": {"point_group_within_0.1_Å": "1", "in_words": "One Be lies between the sites, with 3 O at 1.55 to 1.56 Å. The host's other largest moves are O by 0.69 Å.", "nearest_atoms_Å": ["Be 0.00 0.00 0.00", "O 0.61 0.70 -1.24", "O -1.17 0.70 0.73", "O 0.81 -1.11 0.72"]}, "Bader_charges_and_volumes_in_r²SCAN": "Be +1.73 e and 1.5 Å³; the perfect host's O -1.47 e and 16.2 Å³; the perfect host's Y +2.21 e and 12.9 Å³", "elastic_dipole_eV": {"r²SCAN": [7.2, 7.2, 6.5, -0.7, -1.4, -2.0], "HSE06": [7.3, 7.4, 6.6, -0.9, -1.3, -1.9], "PBEsol": [7.1, 7.2, 6.4, -0.7, -1.4, -1.8]}, "relaxation_volume_Å3": {"r²SCAN": 7.5, "HSE06": 7.7, "PBEsol": 7.4}, "relaxation_volume_with_the_Fermi_level_at_the_conduction_band_Å3": {"r²SCAN": 16.2, "HSE06": 16.9, "PBEsol": 15.6}}, "saddle": {"charge": 2, "net_spin_μB": 0, "structure_in_r²SCAN": {"point_group_within_0.1_Å": "1", "in_words": "One Be lies between the sites, with 2 O at 1.55 Å and 1 Y at 2.40 Å. One Y has 6 O at 2.15 to 2.49 Å and 1 Be at 2.40 Å, and lies 0.72 Å from a site of Y, which in the perfect crystal has 6 neighbours at a mean 2.28 Å. The host's other largest moves are O by 0.53 Å, O by 0.46 Å and O by 0.33 Å.", "nearest_atoms_Å": ["Y -0.55 -0.59 -0.89", "Be 0.55 0.59 0.89", "O 1.07 -0.87 0.93", "O -0.92 1.05 0.95", "O 1.05 1.07 -1.02", "O 0.92 -1.70 -2.00", "O -1.77 0.88 -1.90", "O -1.63 -1.77 0.61"]}, "Bader_charges_and_volumes_in_r²SCAN": "Be +1.72 e and 1.9 Å³; Y +2.14 e and 13.0 Å³", "elastic_dipole_eV": {"r²SCAN": [2.6, 3.8, -1.9, 2.8, 4.1, -0.6], "HSE06": [3.8, 5.6, -2.4, 2.1, 5.4, -0.8], "PBEsol": [2.7, 4.0, -2.5, 2.3, 4.2, -0.7]}, "relaxation_volume_Å3": {"r²SCAN": 1.6, "HSE06": 2.5, "PBEsol": 1.5}, "relaxation_volume_with_the_Fermi_level_at_the_conduction_band_Å3": {"r²SCAN": 10.3, "HSE06": 11.8, "PBEsol": 9.7}}, "hop": {"largest_moves_between_its_ends": "Be by (0.6, 0.2, -1.5) Å", "barrier_eV": {"r²SCAN": 2.02, "HSE06": 2.12, "PBEsol": 1.84}, "migration_dipole_eV": {"r²SCAN": [-4.4, -3.2, -8.9, 2.8, 4.1, -0.6], "HSE06": [-3.3, -1.5, -9.5, 2.1, 5.4, -0.8], "PBEsol": [-4.2, -2.9, -9.4, 2.3, 4.2, -0.7]}, "migration_volume_Å3": {"r²SCAN": -5.9, "HSE06": -5.1, "PBEsol": -5.9}, "slopes_of_the_barrier": {"meV_per_%_of_biaxial_strain": {"(0 0 1)": {"r²SCAN": -14, "HSE06": -46, "PBEsol": -25}, "(0 1 0)": {"r²SCAN": 101, "HSE06": 113, "PBEsol": 106}, "(1 0 0)": {"r²SCAN": 76, "HSE06": 78, "PBEsol": 80}}, "meV_per_%_of_strain_under_uniaxial_stress": {"[1 1 0]": {"r²SCAN": 1, "HSE06": -8, "PBEsol": -2}, "[1 -1 0]": {"r²SCAN": -12, "HSE06": -28, "PBEsol": -18}, "[1 0 -1]": {"r²SCAN": 89, "HSE06": 110, "PBEsol": 93}, "[1 0 1]": {"r²SCAN": -8, "HSE06": -19, "PBEsol": -8}, "[0 1 -1]": {"r²SCAN": 65, "HSE06": 56, "PBEsol": 60}, "[0 1 1]": {"r²SCAN": -3, "HSE06": 7, "PBEsol": 4}}}, "classical_rates_with_an_assumed_prefactor_of_1e13_per_s": {"at_400_°C": {"log10_of_hops_per_s": {"r²SCAN": -2.1, "HSE06": -2.8, "PBEsol": -0.8}, "factor_at_1_GPa_of_pressure": {"r²SCAN": 1.9, "HSE06": 1.7, "PBEsol": 1.9}, "range_of_the_methods_in_decades": 2.1}}}, "agreement_of_the_methods": "Each of the defect's volumes and slopes has 3 methods. Of the 13 that aren't close to zero, they differ on the sign of 1 (the uniaxial slope for the barrier on [1 1 0]), and their range is a median 18% of the largest size.", "series_in_r²SCAN": {"hydrostatic_pressure": {"volume_change_%": [-1.5, 0.0, 1.5], "pressure_GPa": [2.31, 0.0, -2.16], "lowest_form": {"mean_distance_from_Be_to_its_3_nearest_O_Å": [1.551, 1.552, 1.553]}, "saddle": {"mean_distance_from_Be_to_its_2_nearest_O_Å": [1.55, 1.547, 1.544]}, "barrier_eV": [1.933, 2.019, 2.097]}, "biaxial_strain_on_(0 0 1)_unless_another_is_named": {"strain_%": [-2.0, -1.0, 0.0, 1.0, 2.0], "stress_GPa": [-4.7, -2.29, 0.0, 2.16, 4.2], "volume_change_per_unit_strain": 0.99, "lowest_form": {"plane": ["(0 1 0)", "(0 1 0)", null, "(0 0 1)", "(0 0 1)"], "mean_distance_from_Be_to_its_3_nearest_O_Å": [1.548, 1.55, 1.552, 1.552, 1.552]}, "saddle": {"plane": ["(0 1 0)", "(0 1 0)", null, "(0 0 1)", "(0 0 1)"], "mean_distance_from_Be_to_its_2_nearest_O_Å": [1.589, 1.571, 1.547, 1.604, 1.61]}, "barrier_eV": [1.787, 1.912, 2.019, 1.992, 1.937]}, "uniaxial_stress_along_[1 1 0]_unless_another_is_named": {"strain_%": [-1.0, 0.0, 1.0], "stress_GPa": [-1.81, 0.0, 1.76], "volume_change_per_unit_strain": 0.4, "lowest_form": {"direction": ["[1 1 0]", null, "[1 -1 0]"], "mean_distance_from_Be_to_its_3_nearest_O_Å": [1.551, 1.552, 1.551]}, "saddle": {"direction": ["[1 0 -1]", null, "[1 -1 0]"], "mean_distance_from_Be_to_its_2_nearest_O_Å": [1.581, 1.547, 1.573]}, "barrier_eV": [1.941, 2.019, 2.03]}}, "run_times": ["r²SCAN relaxation and search for lower states of the perfect supercell, in the DFT code (160 atoms): 117 s on 16 vCPUs (AMD EPYC).", "r²SCAN relaxation and search for lower states, in the DFT code (161 atoms): 274 s on 16 vCPUs (AMD EPYC 9755).", "r²SCAN relaxations and searches for lower states under strain of the perfect supercell, in the DFT code, 6 runs (160 atoms): 215 to 550 s each on 16 vCPUs (AMD EPYC).", "r²SCAN relaxations and searches for lower states under strain, in the DFT code (161 atoms): 1,997 s on 16 vCPUs (AMD EPYC 9755).", "r²SCAN saddle search and search for lower states, in the DFT code (161 atoms): 1,220 s on 16 vCPUs (AMD EPYC 9755).", "r²SCAN saddle searches and searches for lower states under strain, in the DFT code (161 atoms): 4,344 s on 16 vCPUs (Intel Xeon 6975P-C).", "HSE06 relaxation and search for lower states of the perfect supercell, in the DFT code (160 atoms): 39 s on one H200.", "HSE06 relaxation and search for lower states, in the DFT code (161 atoms): 38 s on one H100.", "HSE06 saddle search and search for lower states, in the DFT code (161 atoms): 96 s on one H100.", "PBEsol relaxation and search for lower states of the perfect supercell, in the DFT code (160 atoms): 136 s on 8 vCPUs (AMD EPYC).", "PBEsol relaxation and search for lower states, in the DFT code (161 atoms): 248 s on 8 vCPUs (AMD EPYC 9755).", "PBEsol saddle search and search for lower states, in the DFT code (161 atoms): 930 s on 8 vCPUs (AMD EPYC 9755)."]}